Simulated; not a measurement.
{"formula": "LiAgO2", "space_group": "P4_2/mmc", "property": "effective masses", "method": {"name": "r²SCAN without spin–orbit coupling or phonons, as the bare bands' conductivity masses, averaged over each edge's carriers at 300 K", "program": "The DFT code and BoltzTraP2 26.3.1", "known_error": "We have no test on the edges of a gap that may lie between d levels, whose masses depend strongly on the functional."}, "notes": ["A carrier's mass is the harmonic mean over directions.", "The distance to the next band is the least at one k-point, among the states within 0.1 eV of the edge.", "Values are capped at 50 mₑ. A heavier mass is only rough, and the interpolation's noise can make it far too light.", "Coordinates of k are in the reciprocal axes of the conventional cell.", "The remaining notes are on the crystal's structure and ground state.", "In our tests on oxides and fluorides of Cu or Ag that is beyond divalent, the gap in r²SCAN was typically 45 to 65% narrower than HSE06's, which may itself be too wide."], "caution": "Some of these results are doubtful; see the notes after them.", "structure": {"cell": {"a": 3.073, "c": 9.768}, "sites": [["Li", "2e", 0, 0, 0.25], ["Ag", "2b", 0.5, 0.5, 0], ["O", "4i", 0, 0.5, 0.133]], "relaxed_in": "r²SCAN", "starting_structure": "a calculated one from the Open Quantum Materials Database"}, "values": {"electron_mass_mₑ": 0.69, "electron_masses_by_direction_mₑ": {"in the ab plane": 0.76, "along c": 0.58}, "electron_density_of_states_mass_mₑ": 1.7, "effective_density_of_conduction_states_at_300_K_per_cm3": 5.4e+19, "conduction_bottom_at": "near k = (0.28, 0.28, 0)", "distance_to_the_next_conduction_band_eV": 0.74, "hole_mass_mₑ": 2.5, "hole_masses_by_direction_mₑ": {"in the ab plane": 1.7, "along c": "over 50"}, "hole_density_of_states_mass_mₑ": 5.9, "effective_density_of_valence_states_at_300_K_per_cm3": 3.6e+20, "valence_top_at": "X", "distance_to_the_next_valence_band_eV": 0.54}, "ground_state": {"method": "r²SCAN", "program": "dft", "energy_above_hull_meV_per_atom": 0, "magnetic_order": "none"}, "notes_on_the_results": {"notes": ["Holes, whose edge lies at X: 1.66 mₑ in the ab plane and over 1200 along c, with a harmonic mean of 2.48. Their density-of-states mass, with all bands and valleys, is 5.94 mₑ. At the edge's own wavevector, the next band lies 0.57 eV lower. Among the states within 0.1 eV of the edge, that vertical distance falls to about 0.54 eV.", "The gap of these bands, 0.83 eV, is well under HSE06's with spin–orbit coupling, 2.13, so their edges may be other states than the real ones, or have other shapes."]}, "run_times": {"this_property": ["r²SCAN single point with band energies, 4 runs (8 atoms, 256 k-points): from 5 s (bands at 1 k-point) to 8 s (bands at 277 k-points) on 4 vCPUs (AMD EPYC), summing to 27 s.", "r²SCAN single point with band energies, 2 runs (8 atoms, 256 k-points, bands at 320 k-points): 7 s each on 16 vCPUs (Intel Xeon).", "BoltzTraP2, band interpolation and Boltzmann transport (8 atoms, 4 bands, 561 irreducible k-points): 7 s on 4 vCPUs (AMD EPYC).", "Together these used 6.0 vCPU-minutes."]}}